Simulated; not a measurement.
{"formula": "SrMg2(PO4)2", "space_group": "P-3", "property": "spin–orbit splittings at the band edges", "method": {"name": "r²SCAN with spin–orbit coupling", "program": "dft", "known_error": "In our tests on 11 semiconductors with no atom heavier than tellurium, r²SCAN's split-off energies were typically 5% under the measured ones (in Carrier and Wei, arXiv:cond-mat/0403409), while its gaps are usually too narrow, and its spin splittings have had only one test against measurement (Sakano et al., arXiv:1205.3005)."}, "notes": ["The bands, and so the gap, were made self-consistent with spin–orbit coupling, with no atom moved.", "The crystal has an inversion, which with time reversal keeps every level twofold, so no band's spins are split.", "The remaining notes are on the crystal's structure and ground state.", "The gap in r²SCAN is typically 20 to 30% too narrow, by our tests."], "structure": {"cell": {"a": 5.234, "c": 7.845}, "sites": [["Sr", "1a", 0, 0, 0], ["Mg", "2d", "1/3", "2/3", 0.3038], ["P", "2d", "1/3", "2/3", 0.7367], ["O", "2d", "1/3", "2/3", 0.5442], ["O", "6g", 0.0373, 0.4122, 0.8051]], "relaxed_in": "r²SCAN", "starting_structure": "a calculated one, made by putting other elements into a structure from the Materials Project or the Crystallography Open Database and relaxing it with the learned potential PET-OMat"}, "values": {"r²SCAN_gap_without_the_coupling_eV": 5.54, "r²SCAN_gap_with_the_coupling_eV": 5.54, "valence_top_at": "Γ", "conduction_bottom_at": "Γ", "valence_spin_splitting_meV": 0, "valence_spin_splitting_coefficient_α_eV_Å": 0, "conduction_spin_splitting_meV": 0, "conduction_spin_splitting_coefficient_α_eV_Å": 0}, "ground_state": {"method": "r²SCAN", "program": "dft", "energy_above_hull_meV_per_atom": 24, "magnetic_order": "none"}, "notes_on_the_results": {"notes": ["Without the coupling, neither edge is a threefold level that lies clear of the other bands, so no split-off energy is given."]}, "run_times": {"this_property": ["r²SCAN+SOC single point with band energies (13 atoms, 48 k-points, with a search for the band edges over many further k-points): 12 s on 16 vCPUs (AMD EPYC)."]}}